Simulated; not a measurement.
{"formula": "RbAgSe4", "space_group": "P2_12_12_1", "property": "point defect", "of": {"defect": "Cl on Se's site", "site": ["Se", "4a", 0.1917, 0.8617, 0.1034]}, "method": {"name": "HSE06 supercell at one k-point, with the atoms held where r²SCAN+rVV10 left them after a search in PBEsol, and corrected for its size", "program": "VASP 6.6.1, with our DFT code for the band gap and the permittivities, and pydefect 0.10.1 for the correction"}, "notes": ["Charges from +1 to −1 were calculated, in a supercell of 48 atoms whose images lie 10.6 Å apart. There, at one mean-value k-point, away from Γ, VASP relaxed 13 defect structures with PBEsol, and then, with r²SCAN+rVV10, the best at each charge that the defect held. A relaxation stops, often at its first step in the second functional, once it is predicted to gain under 4 meV more in the first or 8 meV in the second, and that gain is counted. One that runs out of steps may have up to 50 meV left. The size correction (after Kumagai and Oba) uses a static permittivity of 8.6 to 9.8 by axis. Of three sites it is on the one that is lowest at a charge of +1, by 0.43 and 0.76 eV in PBEsol. Its other charges were started only there, and on another site its levels may differ. Of the four sites that Se has, only three were calculated.", "Only the nearest neighbours are listed, so longer bonds may be left out.", "The remaining notes are on the crystal's structure and ground state.", "r²SCAN+rVV10 puts Cu's and Ag's filled d levels too high, so such a compound's gap is typically 0.6 to 1.1 eV too narrow, and can close."], "caution": "Some of these results are doubtful; see the notes after them.", "structure": {"cell": {"a": 5.765, "b": 8.852, "c": 13.274}, "sites": [["Rb", "4a", 0.1654, 0.055, 0.3388], ["Ag", "4a", 0.0353, 0.1349, 0.0661], ["Se", "4a", 0.0873, 0.5799, 0.9227], ["Se", "4a", 0.1301, 0.6825, 0.6153], ["Se", "4a", 0.135, 0.3626, 0.8168], ["Se", "4a", 0.1917, 0.8617, 0.1034]], "relaxed_in": "r²SCAN+rVV10", "starting_structure": "a measured one from the Crystallography Open Database"}, "values": {"host_band_gap_eV": 1.95, "stable_charges": [1, 0, -1], "transition_levels": [{"charges": "+1/0", "above_valence_band_eV": 0.53, "below_conduction_band_eV": 1.41}, {"charges": "0/-1", "above_valence_band_eV": 0.92, "below_conduction_band_eV": 1.02}]}, "ground_state": {"method": "r²SCAN+rVV10", "program": "our DFT code", "energy_above_hull_meV_per_atom": 0, "magnetic_order": "none"}, "notes_on_the_results": {"notes": ["VASP then ran HSE06 on three of the defect's structures and on the perfect cell, with the atoms held. Those are the states that were stable in r²SCAN or might become so, and the hybrid hasn't tested any other charge. The valence-band top is the perfect cell's highest level, moved by r²SCAN's step from its k-point to the true top, and the gap of 1.9 eV is HSE06's by our DFT code.", "As the Fermi level rises through the gap, the defect's charge goes from +1 to 0, then −1. (+1/0) lies 0.53 eV above the valence-band top and 1.41 eV below the conduction-band bottom. (0/−1) lies 0.92 eV above the valence-band top and 1.02 eV below the conduction-band bottom.", "Counting from the valence-band top, the study from r²SCAN+rVV10's energies, in the same gap, has (+1/0) at 0.62 eV; (0/−1) at 0.94 eV.", "At a charge of +1, it has 1 Ag at 2.69 Å and 1 Se at 2.97 Å, where Se had 1 Se at 2.36 Å and 1 Ag at 2.63 Å. At a charge of 0, with one unpaired electron and 41% of the atoms' spin on one Se, it has 1 Ag at 2.69 Å and 2 Se at 3.17 Å, where Se had 1 Se at 2.36 Å and 1 Ag at 2.63 Å, and lies 0.3 Å off the site. At a charge of −1, it has 1 Ag at 2.66 Å, 2 Rb at 3.20 to 3.23 Å and 1 Se at 3.24 Å, where Se had 1 Se at 2.36 Å and 1 Ag at 2.63 Å, and lies 0.5 Å off the site, and one Ag atom has moved 0.8 Å off its site.", "At a charge of −1, HSE06 leaves a force of 0.8 eV/Å, net of any in the perfect cell, on an atom, so that state might gain up to some tenths of an eV by relaxing.", "At a charge of 0 at least one starting structure didn't settle, or rearranged the whole cell, and is left out."], "on_the_method": {"known_error": "Twenty donors' levels were 0.13 eV from measured ones on average, but the eight deeper than 0.1 eV were 0.3 off and the worst 1.2."}}, "run_times": {"this_property": ["Our DFT code, r²SCAN single point (24 atoms, 16 k-points): 30 s on 4 vCPUs (AMD EPYC).", "Our DFT code, r²SCAN single point (24 atoms, 60 k-points): 22 s on 16 vCPUs (AMD EPYC).", "Our DFT code, r²SCAN single point with band energies, 2 runs (24 atoms, 16 k-points): 21 s (bands at 21 k-points) and 38 s (bands at 43 k-points) on 16 vCPUs (AMD EPYC).", "Our DFT code, r²SCAN single point with band energies, 2 runs (24 atoms): 36 s (16 k-points, bands at 6 k-points) and 49 s (32 k-points, bands at 4 k-points) on 4 vCPUs (AMD EPYC).", "Our DFT code, HSE06 single point with band energies (24 atoms, 16 k-points, bands at 3 k-points): 4.8 min on 32 vCPUs (AMD EPYC).", "Our DFT code, r²SCAN DFPT Γ-point phonons, permittivity and Born charges with their ground state (24 atoms, 36 k-points, further k-points of its own for the field's response): 6.9 min on 16 vCPUs (AMD EPYC).", "pydefect, finite-size charge corrections, 14 runs: 2 s each on 4 vCPUs, summing to 28 s.", "Its runs, timed or not, include those on the perfect crystal, and the semilocal search for the defect's structures."]}}